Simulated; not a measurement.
{"formula": "PbO", "space_group": "Pbcm", "property": "point defect", "of": {"defect": "Tl on Pb's site"}, "method": {"name": "HSE06 supercell at one k-point, with the atoms held where r²SCAN+rVV10 left them after a search in PBEsol, and corrected for its size", "program": "VASP 6.6.1, with our DFT code for the band gap and the permittivities, and pydefect 0.10.1 for the correction", "known_error": "Only two deep acceptors' levels were checked, which were 0.06 and 0.13 eV deeper than measured; it binds localised holes less deeply than our study in r²SCAN, by up to 2 eV in the widest gaps."}, "notes": ["Charges from +1 to −1 were calculated, in a supercell of 64 atoms whose images lie 11.1 Å apart. There, at one mean-value k-point, away from Γ, VASP relaxed seven defect structures with PBEsol, and then, with r²SCAN+rVV10, the best at each charge that the defect held. A relaxation stops, often at its first step in the second functional, once it is predicted to gain under 4 meV more in the first or 8 meV in the second, and that gain is counted. One that runs out of steps may have up to 50 meV left. The size correction (after Kumagai and Oba) uses a static permittivity of 9 to over 200 by axis.", "Spin–orbit coupling is left out, and could move a level in the 6p shell of Tl by half an eV or more, though hardly one in its 6s shell.", "Only the nearest neighbours are listed, so longer bonds may be left out.", "In such a compound of Pb, HSE06's gap may be too wide as well as too narrow, and the levels' depths err with it.", "The remaining notes are on the crystal's structure and ground state.", "The gap in r²SCAN+rVV10 is typically 20 to 30% too narrow, by our tests.", "With spin–orbit coupling a gap in r²SCAN+rVV10 is usually too narrow, so it needn't be nearer the real one than the gap without."], "structure": {"cell": {"a": 5.93, "b": 5.509, "c": 4.706}, "sites": [["Pb", "4d", 0.2298, 0.0109, 0.25], ["O", "4d", 0.1329, 0.407, 0.25]], "relaxed_in": "r²SCAN+rVV10", "starting_structure": "a measured one from the Crystallography Open Database"}, "values": {"host_band_gap_eV": 2.96, "stable_charges": [1, -1], "transition_levels": [{"charges": "+1/-1", "above_valence_band_eV": 0.99, "below_conduction_band_eV": 1.97}]}, "ground_state": {"method": "r²SCAN+rVV10", "program": "our DFT code", "energy_above_hull_meV_per_atom": 0, "magnetic_order": "none"}, "notes_on_the_results": {"notes": ["VASP then ran HSE06 on four of the defect's structures and on the perfect cell, with the atoms held. Those are the states that were stable in r²SCAN or might become so, and the hybrid hasn't tested any other charge. The valence-band top is the perfect cell's highest level, moved by r²SCAN's step from its k-point to the true top, and the gap of 3.0 eV is HSE06's by our DFT code. These values leave out spin–orbit coupling, which narrows the ground state's gap by 0.12 eV.", "As the Fermi level rises through the gap, the defect's charge goes from +1 to −1. (+1/−1) lies 0.99 eV above the valence-band top and 1.97 eV below the conduction-band bottom. It takes more than one electron at once (negative U), and there the charge 0 lies 0.11 eV higher.", "Counting from the valence-band top, the study from r²SCAN+rVV10's energies, in the same gap, has (+1/0) unsettled at 0.85 eV; (0/−1) at 0.94 eV. That study's energy at a charge of 0 isn't plain r²SCAN's, whose self-interaction tends to spread a carrier. The trapped hole's energy is taken from its orbital, as calculated in the same structure without that carrier.", "At a charge of −1, it has 4 O at 2.49 to 2.63 Å, where Pb had 4 O at 2.23 to 2.46 Å. At a charge of +1, it has 4 O at 2.14 to 2.21 Å, where Pb had 4 O at 2.23 to 2.46 Å, and lies 0.4 Å off the site.", "With self-interaction taken out, the study in r²SCAN traps a hole 0.94 eV from the valence-band top, at a charge of 0. Methods can differ by half an eV or more on such a carrier, even on one structure."]}, "run_times": {"this_property": ["Our DFT code, r²SCAN single point, 2 runs (8 atoms): 4 s (240 k-points) and 5 s (72 k-points) on 4 vCPUs (AMD EPYC 9R45).", "Our DFT code, r²SCAN single point with band energies, 5 runs (8 atoms): from 4 s (72 k-points, bands at 15 k-points) to 12 s (72 k-points, bands at 49 k-points) on 4 vCPUs, summing to 36 s.", "Our DFT code, HSE06 single point with band energies (8 atoms, 64 k-points, bands at 5 k-points): 53 s on 16 vCPUs (AMD EPYC).", "Our DFT code, r²SCAN DFPT Γ-point phonons, permittivity and Born charges with their ground state (8 atoms, 96 k-points, further k-points of its own for the field's response): 20 s on 16 vCPUs (AMD EPYC).", "Our DFT code, r²SCAN DFPT Γ-point phonons with their ground state (8 atoms, 384 k-points): 33 s on 16 vCPUs (AMD EPYC).", "pydefect, finite-size charge corrections, 15 runs: 2 to 5 s each on 4 vCPUs (AMD EPYC), summing to 55 s.", "Its runs, timed or not, include those on the perfect crystal, and the semilocal search for the defect's structures."]}}